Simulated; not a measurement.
{"formula": "PbZrO3", "space_group": "Cm", "property": "lattice thermal conductivity", "of": {"temperature_K": 300}, "method": {"name": "the phonons' Boltzmann equation with three-phonon, four-phonon and isotope scattering, and wave-like tunnelling between branches, on forces from r²SCAN", "program": "The DFT code, phono3py 4.13 and FourPhonon 1.3, with our own scripts for the force constants", "known_error": "In our tests near 300 K, some in PBEsol, crystals that were too anharmonic for this method or had imaginary modes came out at 0.3 to 4 times the measured value."}, "notes": ["The crystal is taken as perfectly ordered, and any mixing of its elements on one kind of site, as in a solid solution, would usually lower the conductivity, and greatly if their masses differ widely.", "An element's sites are numbered in the order in which the structure lists them.", "Wavevectors q are in the reciprocal axes of the conventional cell.", "The vibrations are calculated without spin–orbit coupling, which can shift them with such heavy atoms.", "The remaining notes are on the crystal's structure and ground state.", "The gap in r²SCAN is typically 20 to 30% too narrow, by our tests.", "With spin–orbit coupling a gap in r²SCAN is usually too narrow, so it needn't be nearer the real one than the gap without."], "caution": "Some of these results are doubtful; see the notes after them.", "structure": {"cell": {"a": 8.39, "b": 8.267, "c": 4.203, "beta": 90.6}, "sites": [["Pb", "2a", 0, 0, 0], ["Pb", "2a", 0.4837, 0, 0.9485], ["Zr", "4b", 0.2133, 0.2505, 0.5209], ["O", "2a", 0.1613, 0, 0.5526], ["O", "2a", 0.7129, 0, 0.5795], ["O", "4b", 0.1873, 0.233, 0.0392], ["O", "4b", 0.4516, 0.2193, 0.5635]], "relaxed_in": "r²SCAN", "starting_structure": "a calculated one from the Materials Project"}, "values": {"conductivity_W_per_m_K": null}, "ground_state": {"method": "r²SCAN", "program": "dft", "energy_above_hull_meV_per_atom": 38, "magnetic_order": "none"}, "notes_on_the_results": {"notes": ["The conductivity isn't settled, since at 300 K the calculated widths of its phonons are on average 16.6% of their frequencies, counting none as over 100%, and we trust this perturbation theory only up to 8%. Without four-phonon scattering, whose calculated rates are unsure once they are so high, the mean width would be 10.6%. The fitted force constants give no imaginary phonon.", "The solution itself came to 1.06 W/(m K), as a mean over directions. That and the figures below may be far off, and count as no values. In our tests, crystals that were too anharmonic mostly came out at 0.4 to 0.9 times their measured conductivities, but CuI at 4 times. The force constants were fitted to the forces in 142 randomly displaced supercells, with Born charges found by perturbation theory with r²SCAN.", "By direction, the solution came to 0.93 W/(m K) along a, 1.19 along b and 1.06 along c.", "The heat capacity is 2.38 MJ/(m³ K). In displacements as large as classical thermal motion's, the cubic forces are 16% of the harmonic ones. The strongest bonds set that figure, which says little of a loosely held atom. Over all the modes, most of which carry little heat, the phonons' widths are on average 16.6% of their frequencies, and would be 10.6% without four-phonon scattering. Four-phonon collisions make 28% of the scattering of those that carry the heat.", "Half of the heat is carried by phonons below 150 cm⁻¹, and nine tenths below 391, in a spectrum that reaches 786. Half is carried by free paths of over 0.61 nm, in modes that hold 8.1% of the heat capacity. Half is carried by phonons that are faster than 2.1 km/s, and half by those that live longer than 0.33 ps. These medians follow whichever modes still carry the heat, so more scattering can raise them.", "By frequency, in steps of 100 cm⁻¹ from zero, the shares of the heat are 35, 32, 20, 4, 3 and 2%, with 3% above 600. By branch, counted from the lowest at each wavevector, the first 6 carry 4, 14, 2, 7, 4 and 2%, and the other 24 together 66%.", "These are the 8 modes with the largest shares of the heat on this mesh of 770 wavevectors, each with its number of equivalent wavevectors, its frequency, speed and lifetime, and their joint share: branch 2 at q = (0, 0, 1/11), ×2, 20 cm⁻¹, 2.6 km/s, 15 ps, 3.4%; branch 4 at q = (0, 0, 1/11), ×2, 37 cm⁻¹, 4.4 km/s, 3.9 ps, 2.6%; branch 2 at q = (0, 1/7, 0), ×2, 17 cm⁻¹, 2.8 km/s, 11 ps, 2.1%; branch 2 at q = (0, 1/7, 1/11), ×4, 25 cm⁻¹, 2.5 km/s, 5.4 ps, 1.8%; branch 4 at q = (1/5, 0, 0), ×2, 38 cm⁻¹, 3.7 km/s, 3.0 ps, 1.6%; branch 1 at q = (0, 1/7, 0), ×2, 16 cm⁻¹, 2.8 km/s, 6.9 ps, 1.3%; branch 2 at q = (1/5, 0, 0), ×2, 21 cm⁻¹, 2.4 km/s, 5.4 ps, 1.1%; branch 2 at q = (1/5, 1/7, 0), ×4, 26 cm⁻¹, 2.2 km/s, 3.7 ps, 1.0%. The modes nearest Γ also stand for the longer waves that the mesh misses, so their shares, and those of the lowest frequencies, depend on the mesh. The four-phonon rates are sampled at random, so the lifetime and share of a mode that is scattered mostly that way can be far off.", "It would be 21% higher without four-phonon scattering, the same with one isotope of each element, and the same by relaxation times, which treat every collision as resisting the flow. Tunnelling between modes gives 60% of it, or 0.64 W/(m K), which is left out of the shares of the heat above. Our own correction for the longest sound waves, which phono3py's mesh samples poorly, gives 3% of the conductivity. In grains of 100 nm, whose walls scatter every phonon, it is 1.04 W/(m K), or 98% as much. That includes 0.64 W/(m K) of tunnelling, which was calculated again with the walls' scattering added to the modes' widths. Of the heat in those grains, tunnelling aside, half is carried below 153 cm⁻¹ and nine tenths below 395, and the lowest three branches carry 18%. With tunnelling, the conductivity within such a grain is 0.92 W/(m K) along a, 1.18 along b and 1.03 along c. Tunnelling isn't calculated again for the mean values without four-phonon scattering and with one isotope of each element, but is held at 0.64 W/(m K).", "By the fitted force constants, the lowest optical mode at Γ is 17 cm⁻¹, moving the atoms mostly along b, with 60% of its kinetic energy on Pb (58% on Pb2), 29% on O (17% on O3) and 11% on Zr; and the lowest mode of the waves that double the cell, at q = (1, 0, 1/2), is 22 cm⁻¹, with 77% of its kinetic energy on Pb (51% on Pb1 and 26% on Pb2) and 19% on O. Under 40 cm⁻¹ the fit can be off by tens of cm⁻¹, and can hide a weak instability. A mode can be low because its atoms are heavy, so these shares needn't show which atom is held most loosely.", "At 300 K its phonons are strongly damped. Heat then also shifts their frequencies, which is left out, and can change the value by a third or more.", "In its harmonic spectrum, by frozen waves, a mode at Γ or on the zone's boundary is too soft, beside the calculation's noise, to be sure of its frequency or that it's real.", "The remaining notes are on the crystal's structure and ground state.", "The crystal's relaxation began in space group Pm with 20 atoms in the primitive cell, and ended within 0.03 Å of the higher symmetry of space group Cm."]}, "run_times": {"this_property": ["Drawing of randomly displaced supercells: 2 s on 4 vCPUs (AMD EPYC).", "r²SCAN single point, 118 runs: from 10 s (40 atoms, 4 k-points) to 35 s (50 atoms, 6 k-points) on 4 vCPUs (AMD EPYC), summing to 36 min.", "r²SCAN single point, 28 runs: from 7 s to 11 s (both of those: 50 atoms, 9 k-points) on 16 vCPUs (AMD EPYC), summing to 4.2 min.", "r²SCAN DFPT permittivity and Born charges with their ground state (10 atoms, 64 k-points, further k-points of its own for the field's response): 16 s on 16 vCPUs (AMD EPYC).", "phono3py and FourPhonon, phonon Boltzmann transport with three-phonon scattering and randomly sampled four-phonon processes, after a fit of force constants to given forces (10 atoms, 770 three-phonon q-points): 6.4 min on 16 vCPUs (Intel Xeon).", "Together these used 5.3 vCPU-hours."]}}